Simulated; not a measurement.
{"formula": "Sr3SnO", "space_group": "Pm-3m", "property": "point defect", "of": {"defect": "Sn on O's site"}, "method": {"name": "HSE06 supercell at one k-point, with the atoms held where r²SCAN+rVV10 left them after a search in PBEsol, and corrected for its size", "program": "VASP 6.6.1, with our DFT code for the band gap and the permittivities, and pydefect 0.10.1 for the correction", "known_error": "This sort of defect wasn't checked systematically, but donors' levels deeper than 0.1 eV were 0.3 eV from measured ones on average, and anion vacancies' 0.5 eV; those tests had no host whose gap r²SCAN closes."}, "notes": ["The values leave out spin–orbit coupling."], "caution": "Some of these results are doubtful; see the notes after them.", "values": {"host_band_gap_eV": 0.16}, "structure": {"cell": {"a": 5.121}, "sites": [["Sr", "3c", 0, 0.5, 0.5], ["Sn", "1a", 0, 0, 0], ["O", "1b", 0.5, 0.5, 0.5]], "relaxed_in": "r²SCAN+rVV10", "starting_structure": "a calculated one from the Materials Project"}, "ground_state": {"method": "r²SCAN+rVV10", "program": "our DFT code", "energy_above_hull_meV_per_atom": 0, "magnetic_order": "none"}, "notes_on_the_results": {"notes": ["Charges from +4 to −2 were calculated, in a supercell of 50 atoms whose images lie 11.5 Å apart. There, at one mean-value k-point, away from Γ, VASP relaxed 20 defect structures with PBEsol, and then, with r²SCAN+rVV10, the best at each charge that the defect held. A relaxation stops, often at its first step in the second functional, once it is predicted to gain under 4 meV more in the first or 8 meV in the second, and that gain is counted. One that runs out of steps may have up to 50 meV left. The size correction (after Kumagai and Oba) uses a static permittivity of 47, from our DFT code's perturbation theory with r²SCAN. That functional gives this crystal next to no gap, so the permittivity is a rough one, from a coarse k-mesh that avoids the points of high symmetry.", "VASP then ran HSE06 on five of the defect's structures and on the perfect cell, with the atoms held. Those are the states that were stable in r²SCAN or might become so, and the hybrid hasn't tested any other charge. The valence-band top is the perfect cell's highest level, moved by r²SCAN's step from its k-point to the true top, and the gap of 0.2 eV is HSE06's by our DFT code.", "As the Fermi level rises through the gap, the defect's charge seems to go from +1 to −1. (+1/−1) isn't settled: at a charge of 0, a further hole may well be held like the one before it, but this method can't show by how much. Whatever that state's energy, the charges +1 and −1 cross 0.02 eV above the valence-band top and 0.14 eV below the conduction-band bottom, so the acceptor level is at least that deep. The charge of +1 may not be stable at all, since the state at a charge of 0 may lie lower.", "Counting from the valence-band top, the study from r²SCAN+rVV10's energies, in the same gap, has (0/−1) not settled.", "At a charge of −1, with one unpaired electron and 77% of the atoms' spin on six Sr and one Sn, it has 1 Sn at 2.69 Å and 4 Sr at 3.07 to 3.16 Å, where O had 6 Sr at 2.56 Å (of which 4 Sr are now 3.40 to 5.81 Å away), and lies 3.7 Å off the site, and one Sn atom has moved 1.3 Å away from the defect's site. At a charge of +1, with one unpaired electron and 64% of the atoms' spin on four Sr and two Sn, it has 2 Sn at 2.93 to 2.96 Å and 6 Sr at 2.96 to 3.56 Å, where O had 6 Sr at 2.56 Å (of which 2 Sr are now 5.05 to 5.11 Å away), and lies 2.7 Å off the site, and 2 Sr atoms have moved 0.9 to 1.0 Å off their sites.", "Not every starting structure settled in the search for a distortion that traps a hole at a charge of −2, so a lower state at a charge of −1 may have been missed.", "These further numbers aren't settled. By HSE06's own states, at +2, +1, 0, −1 and −2, (0/−1) lies 0.32 eV inside the valence band. The energy of so spread an electron depends on the cell. At its one k-point, the perfect crystal's lowest empty level lies 0.64 eV above the conduction-band bottom, and the electron gains up to 0.10 eV by exchange with itself.", "At a charge of −1 and +1 it has moved so far that it is really an interstitial beside a vacancy. Only the nearest neighbours are listed, so longer bonds may be left out.", "In r²SCAN+rVV10 the crystal's bands meet or nearly do, so its step to the valence-band top is rough.", "The remaining notes are on the crystal's structure and ground state.", "The ground state's bands, in r²SCAN+rVV10, touch or overlap only slightly, and that functional can close a real gap."]}, "run_times": {"this_property": ["Our DFT code, r²SCAN single point, 2 runs (5 atoms): 6 s (5×5×5 k-mesh) and 9 s (686 k-points) on 4 vCPUs (AMD EPYC).", "Our DFT code, r²SCAN single point with band energies, 4 runs (5 atoms): from 5 s (128 k-points, bands at 4 k-points) to 22 s (500 k-points, bands at 204 k-points) on 4 vCPUs (AMD EPYC), summing to 47 s.", "Our DFT code, HSE06 single point (5 atoms, 108 k-points): 8 s on 16 vCPUs (AMD EPYC).", "Our DFT code, HSE06 single point with band energies, 3 runs (5 atoms, 108 k-points, bands at 2 k-points): 16 to 23 s each on 16 vCPUs (AMD EPYC), summing to 59 s.", "Our DFT code, r²SCAN DFPT permittivity and Born charges with their ground state (5 atoms, 54 k-points): 31 s on 4 vCPUs (AMD EPYC).", "Our DFT code, r²SCAN DFPT Γ-point phonons with their ground state (5 atoms, 54 k-points): 1.8 min on 4 vCPUs (AMD EPYC).", "pydefect, finite-size charge corrections, 26 runs: 2 to 3 s each on 4 vCPUs, summing to 55 s.", "Its runs, timed or not, include those on the perfect crystal, and the semilocal search for the defect's structures."]}}